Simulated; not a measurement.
{"material": "amorphous Ta₇₁Al₁₈Ba₁₁ oxide", "nominal_atomic_percent": {"Al": 5.71, "Ba": 3.49, "O": 68.3, "Ta": 22.5}, "how_its_cells_were_made": "The learned potential PET-MAD-S 1.6 cooled 6 melts of about 99 atoms (starting temperature 4000 to 4500 K) at 89 to 99 K/ps, with its pressure corrected to DFT's, to 45% of their starting temperature, and then to 300 K in a few ps. VASP, in r²SCAN+rVV10 without spin, then relaxed each glass's atoms and volume at 0 K. Springs kept the hot anions from pairing. So fast a quench leaves more disorder than a real glass has, and the composition may really crystallise or unmix.", "cell": "Number 1 of 6. One cell's values scatter about the glass's.", "atoms_in_the_cell": {"Al": 6, "Ba": 3, "O": 67, "Ta": 22}, "structure": {"method": "A learned potential's quench, last relaxed in r²SCAN+rVV10 by our DFT code.", "cubic_cell_side_angstrom": 11.128, "positions_angstrom": {"Al": [[7.18, 6.51, 6.07], [3.37, 2.04, 4.35], [7.27, 1.39, 8.39], [0.81, 1.19, 5.36], [3.17, 7.13, 5.12], [0.28, 7.62, 0.4]], "Ba": [[6.65, 4.5, 9.52], [10.31, 3.29, 0.73], [8.68, 8.4, 8.72]], "O": [[7.39, 8.41, 6.35], [8.15, 2.04, 2.46], [0.48, 1.31, 7.12], [2.44, 6.11, 3.94], [10.07, 7.9, 4.26], [0.51, 10.46, 5.0], [6.41, 11.02, 8.05], [7.52, 6.67, 10.46], [9.83, 10.4, 9.94], [10.35, 3.39, 6.75], [9.18, 4.99, 3.4], [4.36, 8.66, 7.8], [11.02, 7.52, 6.92], [11.13, 0.73, 1.05], [3.69, 6.06, 6.47], [8.3, 3.0, 4.98], [4.7, 7.7, 4.55], [10.29, 6.87, 1.53], [2.57, 1.32, 0.73], [6.06, 8.95, 9.85], [8.94, 1.04, 8.13], [8.68, 1.01, 0.32], [6.86, 1.96, 10.02], [4.94, 2.2, 1.03], [10.49, 9.94, 7.42], [0.19, 9.36, 0.78], [1.51, 4.9, 7.15], [2.43, 6.78, 8.8], [2.39, 2.72, 7.93], [6.71, 9.29, 3.68], [3.95, 0.81, 3.2], [7.11, 0.79, 4.97], [0.93, 4.38, 2.02], [9.15, 10.74, 2.66], [1.22, 10.98, 9.61], [5.3, 8.08, 1.5], [5.84, 2.96, 3.61], [10.93, 2.22, 9.5], [2.95, 10.01, 1.17], [6.26, 6.53, 7.67], [4.6, 6.56, 10.03], [4.27, 4.61, 8.46], [1.71, 2.72, 4.76], [6.15, 0.11, 1.37], [7.44, 6.83, 4.32], [3.89, 4.69, 0.7], [1.87, 6.87, 0.48], [4.27, 2.91, 5.74], [11.01, 7.4, 9.8], [5.05, 10.28, 5.67], [1.6, 4.48, 9.89], [10.57, 4.97, 8.67], [2.41, 8.59, 5.77], [8.96, 10.29, 5.26], [2.63, 0.6, 5.37], [6.78, 3.76, 1.03], [0.17, 4.88, 4.76], [6.63, 2.61, 7.31], [8.25, 9.21, 0.43], [3.4, 3.49, 3.17], [6.35, 4.87, 5.68], [4.51, 0.03, 10.43], [10.46, 1.6, 4.39], [8.79, 5.75, 6.34], [7.62, 7.23, 1.95], [3.4, 10.91, 7.92], [5.41, 5.62, 2.8]], "Ta": [[1.5, 10.96, 0.31], [4.47, 6.83, 8.15], [10.63, 0.37, 8.58], [4.18, 0.38, 1.41], [8.76, 1.03, 3.9], [5.93, 7.39, 3.19], [6.94, 9.94, 5.33], [3.28, 4.05, 7.02], [5.05, 3.91, 2.08], [2.84, 5.67, 10.61], [4.97, 10.27, 8.95], [3.31, 10.2, 6.22], [10.53, 9.21, 5.64], [9.59, 4.39, 5.36], [6.78, 8.04, 0.26], [6.94, 1.77, 0.82], [0.52, 3.32, 8.16], [1.67, 4.44, 3.63], [9.16, 6.78, 3.02], [9.59, 10.56, 0.78], [6.39, 3.09, 5.45], [0.57, 6.45, 8.29]]}}, "density": {"method": "The volume that VASP's r²SCAN+rVV10 gave after the learned potential's quench.", "known_error": "It was 4% from the measured density (root mean square) in 45 oxide glasses and dense films.", "g_per_cm3": 6.78}, "thermal_conductivity": {"method": "Calculated by the harmonic theory of Allen and Feldman, in r²SCAN+rVV10 without spin, by our plane-wave PAW DFT code. That relaxed the cell's atoms again at its volume, to 0.003 eV/Å, and found its force constants by perturbation theory, at 500 eV and Γ. They were interpolated to 4×4×4 wavevectors, with the long-ranged forces of the Born charges. A mode's diffusivity sums its couplings to the others by the heat flux, and we gave that sum's delta function a Gaussian's standard deviation of 1.1 meV, which is four spacings of the lower half of the modes. The modes have Bose–Einstein statistics, and the structure is frozen at every temperature. Anharmonicity, the long free paths of sound waves, any electrons' heat and a film's interfaces are left out.", "known_error": "It usually reads low, and it failed its check on films. For about 55 bulk oxide glasses at room temperature, it gave a median 0.8 of the measured value, and 0.65 to 1.1 for eight in ten. About a quarter of those were measured as diffusivities, which we multiplied by our own heat capacities. For 19 oxide and nitride films the median was 0.8 too, but that range was 0.5 to 1.6, and it predicted the changes between one laboratory's films no better than assuming none. In–Zn and In–Ga–Zn oxides read 0.45 to 0.75, and no oxide of Hf or Zr could be checked. Other temperatures are nearly unchecked, and the cold values can be much lower still, as Si₃N₄'s was at 100 K.", "at_300_k_w_per_m_k": 0.645, "along_x_y_and_z_at_300_k_w_per_m_k": [0.661, 0.611, 0.663], "by_temperature_w_per_m_k": {"100 K": 0.339, "150 K": 0.455, "200 K": 0.537, "250 K": 0.599, "300 K": 0.645, "400 K": 0.706, "500 K": 0.743, "600 K": 0.766}}, "dielectric_response": {"method": "Perturbation theory in r²SCAN+rVV10 by our DFT code, on a shifted 2×2×2 mesh, with the ions' part from the harmonic modes at Γ. One soft mode can dominate that part in a cell.", "known_error": "These weren't themselves checked against measurements. In 356 oxide cells both constants were a median 2% above those of a method in VASP, whose static constant erred by about 25% against measured oxides. That one was 1.6 to 1.8 times too high for five of nine films with much La or Zr, and only 0.4 to 0.6 of the four highest measured constants, those of Nb₂O₅, SrTa₂O₆, LaLuO₃ and a bismuth borate.", "electronic_dielectric_constant": 3.8, "static_dielectric_constant": 14.8, "mean_born_charges_e": {"Al": 3.38, "Ba": 2.86, "O": -2.28, "Ta": 5.62}}, "run_times": ["r²SCAN+rVV10 relaxation, perturbation theory with a field and Allen–Feldman sums in our DFT code (98 atoms): 509 s on 16 vCPUs (AMD EPYC)."]}